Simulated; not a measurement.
{"formula": "Sc2ZnIn", "space_group": "Fm-3m", "property": "Bader charges", "method": {"name": "r²SCAN, with Bader's analysis of the density", "program": "our DFT code", "known_error": "In our tests on over 100 crystals, our DFT code's and VASP's mean charges of an element differed by 0.01 e in the median, and by about 0.3 e at most, in perchlorates, where our DFT code's match a calculation with all the electrons."}, "notes": ["A Bader charge is not an oxidation state: in a salt it's usually smaller, and in an alloy it also counts how the atoms share the space.", "Our own script averages the atoms' charges, and gives any maximum of the density on a bond between two like atoms of a non-metal or metalloid to those atoms.", "Electrons between the atoms, as in an electride, count as an atom's unless the density has a maximum there."], "caution": "The crystal's structure or ground state is in some doubt; see the notes after the results.", "structure": {"cell": {"a": 6.894}, "sites": [["Sc", "8c", 0.25, 0.25, 0.25], ["Zn", "4a", 0, 0, 0], ["In", "4b", 0.5, 0.5, 0.5]], "relaxed_in": "r²SCAN", "starting_structure": "a calculated one from the Materials Project"}, "values": {"mean_charges_e": {"Sc": 1.39, "Zn": -1.13, "In": -1.64}, "mean_basin_volumes_Å3": {"Sc": 12.9, "Zn": 24.3, "In": 31.8}}, "ground_state": {"method": "r²SCAN", "program": "our DFT code", "energy_above_hull_meV_per_atom": 23, "magnetic_order": "ferromagnetic", "kind_of_order_is_decided_in_this_method": false}, "notes_on_the_results": {"notes": ["The remaining notes are on the crystal's structure and ground state.", "Another structure of this formula, one from Alexandria in space group P4/mmm, lies 19 meV per atom below the crystal.", "The magnetic order is undecided, since the lowest states are too close to rank with confidence. DFT often gives a metal weak moments that the real one lacks, so this one's may not be real."]}, "run_times": {"this_property": ["Our DFT code, r²SCAN single point with Bader charges (4 atoms, 14×14×14 k-mesh, spin-polarised): 61 s on 4 vCPUs (Intel Xeon)."]}}